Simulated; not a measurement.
{"material": "amorphous SiO₂/largely crystalline HfO₂ with an oxide layer of 75% Pb and 25% Sr", "family": "dipole layers between amorphous silica and largely crystalline hafnia", "design": {"dopant": "Pb", "codopant": "Sr", "share": 25}, "added_cations_1e14_per_cm2": {"Pb": 5.44, "Sr": 1.81}, "method": "Learned potentials made this structure. NEP89 quenched the two films, and PET-MAD relaxed them, and then, with every mass set to 25 u, melted the middle of the stack at 5000 K, held it at 3200 K for 4.5 ps, cooled it to 1400 K in 9 ps and then to 100 K, and relaxed it. r²SCAN at 500 eV (PAW, Γ point, dipole correction) then relaxed it for up to 12 steps, towards 0.12 eV/Å. Atoms tagged 0 stayed where the potentials put them, and those tagged 2 moved as one body. The undoped stacks' and crystalline oxides' values were calculated beforehand in the DFT code, with the same PAW files. A threshold shift is the vacuum step of a blank, which is the same stack with a layer of HfO₂, less this stack's.", "check_against_measurements": "This method missed its check: for six elements, differences between mean shifts were 0.32 V off, where 0.25 was allowed and predicting no change gives 0.44. That supports a large change's direction, and not its size. The other quantities are unchecked. No measured shift was compared for Pb. Measured with Sr alone, in other stacks: the most negative of five caps of unknown dose (Kirsch et al., Applied Physics Letters, 2008), whose shifts were 0.25 to 0.6 V in size (Sivasubramani et al., VLSI Symposium 2007).", "limits": "There is no silicon channel, gate metal or fixed charge, and the layer was put at the interface by hand. The potentials have no explicit long-range electrostatics. PET-MAD's energies favour large dipoles more than r²SCAN's do, so it probably exaggerates differences between layers. The slab's free faces can set its gap. The melt's height is fixed by an assumed volume for each oxide, which the added thickness mostly repeats.", "note": "This is one small glass. Its step scatters from glass to glass by 0.6 to 1.2 V, depending on the layer, so only the mean of many is a prediction. A state's shares are as the DFT code divides it among the atoms, and another division would give other shares.", "zero_of_the_shifts": "The blank only adds HfO₂ to HfO₂, which should shift nothing, yet its vacuum step lies 0.26 ± 0.05 V from that of the stack with no layer, for an unknown cause. So the zero of these shifts is unsure by about that much, and those from the blank were mostly more negative than the measured ones.", "threshold_shift_of_all_cells_V": {"mean": -1.01, "standard_error": 0.082, "cells": 128, "mean_from_the_stack_with_no_layer": -0.745}, "r2SCAN": {"vacuum_step_hafnia_less_silica_eV": 0.437, "slab_gap_eV": 2.57, "highest_filled_state_shares": {"O": 0.71, "Si": 0.0, "Hf": 0.04, "Sr": 0.0, "Pb": 0.24}, "lowest_empty_state_shares": {"O": 0.43, "Si": 0.07, "Hf": 0.0, "Sr": 0.01, "Pb": 0.49}, "threshold_shift_V": -2.295, "largest_force_left_eV_per_angstrom": 0.074, "dopants": {"Pb": {"effective_coordination_number": 3.56, "oxygen_bond_angstrom": 2.365, "share_of_its_oxygens_on_Si": 0.26, "share_of_its_oxygens_on_Hf": 0.74}, "Sr": {"effective_coordination_number": 5.58, "oxygen_bond_angstrom": 2.565, "share_of_its_oxygens_on_Si": 0.3, "share_of_its_oxygens_on_Hf": 0.7}}, "Si_O_Si_bridges": 44, "oxygens_on_one_Si": 7, "O_O_bonds": 0}, "structure_from_the_learned_potentials": {"cell_angstrom": [10.5, 10.5, 30.0], "elements": "O O Si O Si O O O O O Si Si O O O O O O O Si O O Si O O O O O Si O O O O Si O Si O Si O O Si O O O Si O O O Si O Si Si Si Si Si O O O O O O O O O Si Si Si Si O Si O Si Hf O O O Hf Hf O O O O O O Hf Hf O O O O O O O O O O O O O O O Hf Hf O O Hf Hf O O Hf Hf O O O Hf O O Hf Hf Hf O Hf O O O O O Hf O O Hf Hf O Hf O O O O Hf Hf O O Hf Hf O O O O Sr Pb Pb Pb O Pb O Sr O Pb Pb O", "tags": "0001001101111000001110110011010100000101011001001011111111001111100000001122122121212221211112212222221121111222212211221121211222112111121211121111111111111111", "positions_angstrom": [[3.497, 2.172, 6.535], [4.709, 10.22, 8.862], [0.591, 2.062, 8.897], [7.282, 2.5, 9.514], [2.102, 1.363, 6.545], [1.678, 7.81, 5.437], [0.976, 1.935, 10.46], [3.995, 4.09, 12.93], [9.574, 1.588, 8.553], [8.511, 0.711, 10.889], [7.033, 4.022, 9.987], [9.75, 4.928, 11.409], [5.945, 4.27, 11.165], [1.025, 2.388, 5.88], [9.637, 4.157, 6.628], [4.038, 8.484, 6.089], [7.383, 0.137, 8.504], [5.687, 0.768, 6.695], [4.805, 8.095, 10.857], [4.742, 5.069, 11.914], [0.028, 5.891, 10.334], [10.448, 8.305, 9.17], [4.319, 1.031, 9.69], [8.469, 4.467, 10.554], [1.365, 6.654, 7.818], [8.922, 6.267, 8.249], [8.626, 7.535, 10.809], [2.33, 7.81, 10.096], [2.509, 8.99, 6.195], [0.086, 8.099, 12.735], [2.26, 10.498, 5.67], [3.179, 8.135, 12.964], [4.19, 7.248, 8.466], [8.236, 1.189, 9.372], [9.948, 6.637, 5.902], [6.011, 10.142, 7.836], [7.526, 5.428, 6.208], [3.842, 7.14, 10.017], [5.747, 3.474, 6.61], [10.303, 1.204, 12.674], [4.978, 2.168, 7.15], [9.292, 5.821, 12.689], [0.204, 3.802, 11.994], [4.911, 2.234, 8.793], [9.001, 5.64, 6.757], [7.962, 7.91, 13.375], [5.216, 6.1, 6.57], [1.629, 1.094, 8.094], [0.825, 2.32, 12.057], [0.963, 3.523, 8.257], [7.101, 9.227, 13.806], [9.554, 6.981, 9.58], [4.714, 7.96, 12.491], [2.939, 3.385, 14.003], [9.15, 7.446, 12.404], [3.807, 5.667, 10.684], [5.215, 6.399, 12.776], [8.011, 10.49, 13.368], [6.573, 4.87, 8.663], [2.074, 9.091, 7.748], [8.07, 2.585, 12.908], [3.642, 0.992, 11.041], [2.114, 2.294, 13.019], [5.694, 9.115, 12.998], [8.651, 1.177, 12.478], [6.244, 4.941, 7.056], [4.938, 7.596, 7.098], [1.471, 7.997, 8.743], [6.199, 8.6, 7.37], [1.042, 6.544, 6.219], [1.518, 5.007, 5.935], [0.704, 3.779, 6.655], [9.212, 8.549, 20.498], [9.124, 4.382, 16.268], [6.334, 6.518, 22.748], [9.834, 3.995, 22.558], [5.947, 3.02, 20.621], [8.083, 5.403, 23.04], [8.079, 9.282, 24.493], [8.217, 10.403, 20.935], [6.333, 3.994, 22.556], [7.937, 5.375, 20.987], [2.833, 6.518, 22.749], [3.691, 2.635, 15.253], [4.582, 5.404, 23.04], [1.082, 0.155, 23.025], [8.086, 6.843, 24.56], [3.996, 2.716, 20.491], [9.832, 1.275, 22.74], [4.525, 0.039, 20.893], [5.241, 6.815, 18.242], [6.693, 2.902, 16.535], [4.849, 5.245, 20.862], [4.58, 9.283, 24.497], [4.583, 6.842, 24.563], [3.14, 4.179, 18.247], [6.33, 9.246, 22.544], [4.581, 4.029, 24.509], [9.833, 6.52, 22.738], [4.581, 1.587, 24.554], [9.833, 9.249, 22.542], [6.334, 7.993, 24.13], [4.703, 3.164, 16.986], [10.192, 4.372, 18.524], [2.833, 9.244, 22.543], [6.49, 6.128, 19.59], [9.75, 4.734, 20.394], [1.154, 5.054, 20.964], [6.191, 9.645, 18.195], [1.082, 5.403, 23.038], [9.833, 7.991, 24.125], [1.084, 4.029, 24.51], [1.082, 1.587, 24.556], [9.926, 6.845, 19.567], [2.833, 7.992, 24.13], [2.832, 1.27, 22.738], [7.319, 8.0, 20.127], [2.928, 1.003, 19.728], [9.833, 2.736, 24.138], [6.332, 2.736, 24.136], [6.55, 1.449, 19.704], [10.039, 1.24, 19.66], [8.081, 4.029, 24.512], [1.284, 2.09, 19.143], [2.831, 3.994, 22.554], [2.903, 9.676, 18.828], [1.265, 6.185, 16.918], [4.581, 0.154, 23.024], [1.078, 6.842, 24.56], [6.332, 1.27, 22.742], [8.182, 3.433, 17.898], [3.0, 4.587, 20.234], [8.082, 1.587, 24.558], [3.291, 6.206, 17.485], [1.131, 0.315, 20.898], [3.888, 1.581, 17.992], [2.891, 6.478, 19.448], [1.081, 9.282, 24.496], [9.793, 6.234, 17.53], [8.082, 0.157, 23.024], [9.386, 1.791, 17.803], [6.174, 3.976, 18.923], [6.315, 10.026, 20.122], [2.832, 2.736, 24.134], [3.703, 7.598, 16.094], [8.831, 2.91, 20.109], [6.7, 9.238, 15.342], [9.829, 9.726, 19.089], [1.722, 6.783, 14.533], [1.692, 9.516, 11.952], [1.944, 8.337, 20.302], [4.286, 9.904, 16.912], [4.546, 5.035, 16.317], [8.274, 9.854, 16.937], [8.99, 7.734, 16.642], [1.05, 3.278, 16.883], [7.891, 5.589, 18.267], [6.046, 6.868, 16.093], [7.575, 4.05, 14.568], [1.885, 4.414, 14.607]]}, "structure_after_r2SCAN": {"cell_angstrom": [10.5, 10.5, 30.0], "elements": "O O Si O Si O O O O O Si Si O O O O O O O Si O O Si O O O O O Si O O O O Si O Si O Si O O Si O O O Si O O O Si O Si Si Si Si Si O O O O O O O O O Si Si Si Si O Si O Si Hf O O O Hf Hf O O O O O O Hf Hf O O O O O O O O O O O O O O O Hf Hf O O Hf Hf O O Hf Hf O O O Hf O O Hf Hf Hf O Hf O O O O O Hf O O Hf Hf O Hf O O O O Hf Hf O O Hf Hf O O O O Sr Pb Pb Pb O Pb O Sr O Pb Pb O", "tags": "0001001101111000001110110011010100000101011001001011111111001111100000001122122121212221211112212222221121111222212211221121211222112111121211121111111111111111", "positions_angstrom": [[3.497, 2.172, 6.535], [4.709, 10.22, 8.862], [0.591, 2.062, 8.897], [7.285, 2.499, 9.541], [2.102, 1.363, 6.545], [1.678, 7.81, 5.437], [0.972, 1.948, 10.451], [4.073, 4.091, 12.855], [9.574, 1.588, 8.553], [8.558, 0.661, 10.855], [7.076, 4.04, 9.988], [9.773, 4.956, 11.385], [6.03, 4.373, 11.169], [1.025, 2.388, 5.88], [9.637, 4.157, 6.628], [4.038, 8.484, 6.089], [7.383, 0.137, 8.504], [5.687, 0.768, 6.695], [4.815, 8.132, 10.807], [4.79, 5.131, 11.896], [0.058, 5.928, 10.323], [10.448, 8.305, 9.17], [4.345, 1.029, 9.706], [8.54, 4.475, 10.472], [1.365, 6.654, 7.818], [8.922, 6.267, 8.249], [8.585, 7.53, 10.756], [2.329, 7.808, 10.087], [2.509, 8.99, 6.195], [0.054, 8.156, 12.63], [2.26, 10.498, 5.67], [3.167, 8.226, 12.878], [4.19, 7.248, 8.466], [8.236, 1.189, 9.372], [9.948, 6.637, 5.902], [6.011, 10.142, 7.836], [7.526, 5.428, 6.208], [3.843, 7.156, 10.014], [5.747, 3.474, 6.61], [10.314, 1.257, 12.675], [4.978, 2.168, 7.15], [9.286, 5.862, 12.641], [0.236, 3.845, 11.973], [4.911, 2.234, 8.793], [9.001, 5.64, 6.757], [7.92, 7.961, 13.285], [5.216, 6.1, 6.57], [1.629, 1.094, 8.094], [0.84, 2.36, 12.044], [0.963, 3.523, 8.257], [7.083, 9.289, 13.728], [9.554, 6.986, 9.571], [4.709, 8.045, 12.443], [3.006, 3.403, 13.919], [9.12, 7.485, 12.348], [3.833, 5.681, 10.661], [5.2, 6.484, 12.745], [8.034, 10.54, 13.34], [6.573, 4.87, 8.663], [2.074, 9.091, 7.748], [8.062, 2.627, 12.716], [3.641, 0.982, 11.042], [2.159, 2.32, 12.943], [5.694, 9.22, 12.885], [8.669, 1.202, 12.425], [6.244, 4.941, 7.056], [4.938, 7.596, 7.098], [1.471, 7.997, 8.743], [6.199, 8.6, 7.37], [1.042, 6.544, 6.219], [1.518, 5.007, 5.935], [0.704, 3.779, 6.655], [9.242, 8.565, 20.231], [9.118, 4.387, 15.995], [6.349, 6.519, 22.469], [9.849, 3.996, 22.279], [6.005, 3.038, 20.361], [8.099, 5.403, 22.761], [8.095, 9.283, 24.215], [8.264, 10.435, 20.647], [6.349, 3.994, 22.277], [7.933, 5.363, 20.693], [2.849, 6.518, 22.471], [3.755, 2.604, 15.116], [4.598, 5.404, 22.761], [1.097, 0.156, 22.747], [8.102, 6.844, 24.281], [4.059, 2.711, 20.25], [9.848, 1.275, 22.461], [4.54, 0.026, 20.619], [5.225, 6.86, 18.015], [6.744, 2.849, 16.29], [4.885, 5.238, 20.579], [4.596, 9.284, 24.219], [4.599, 6.843, 24.284], [3.18, 4.159, 18.019], [6.346, 9.247, 22.266], [4.597, 4.03, 24.23], [9.849, 6.521, 22.459], [4.597, 1.588, 24.276], [9.849, 9.25, 22.264], [6.35, 7.993, 23.852], [4.776, 3.151, 16.852], [10.131, 4.384, 18.255], [2.849, 9.244, 22.265], [6.5, 6.16, 19.332], [9.771, 4.753, 20.138], [1.164, 5.072, 20.69], [6.198, 9.646, 17.96], [1.098, 5.404, 22.76], [9.849, 7.991, 23.846], [1.099, 4.03, 24.232], [1.098, 1.587, 24.278], [9.905, 6.85, 19.293], [2.849, 7.993, 23.852], [2.848, 1.27, 22.46], [7.342, 8.022, 19.865], [2.94, 1.009, 19.522], [9.849, 2.737, 23.859], [6.348, 2.736, 23.857], [6.565, 1.459, 19.432], [10.035, 1.247, 19.457], [8.097, 4.029, 24.234], [1.291, 2.186, 19.027], [2.847, 3.994, 22.276], [2.884, 9.688, 18.603], [1.271, 6.14, 16.736], [4.597, 0.154, 22.745], [1.094, 6.842, 24.281], [6.348, 1.271, 22.463], [8.202, 3.436, 17.656], [3.014, 4.563, 20.006], [8.098, 1.588, 24.28], [3.308, 6.161, 17.256], [1.127, 0.284, 20.627], [3.87, 1.566, 17.775], [2.908, 6.455, 19.214], [1.097, 9.282, 24.218], [9.78, 6.26, 17.261], [8.098, 0.157, 22.746], [9.432, 1.804, 17.582], [6.191, 3.972, 18.628], [6.335, 10.038, 19.864], [2.848, 2.736, 23.855], [3.674, 7.547, 15.844], [8.814, 2.921, 19.859], [6.654, 9.28, 15.245], [9.858, 9.732, 18.815], [1.671, 6.827, 14.419], [1.674, 9.583, 11.896], [1.957, 8.322, 20.054], [4.292, 9.905, 16.703], [4.635, 4.999, 16.118], [8.349, 9.891, 16.734], [9.194, 7.816, 16.303], [1.081, 3.266, 16.725], [7.843, 5.652, 17.929], [6.034, 6.867, 15.888], [7.514, 4.083, 14.412], [1.957, 4.45, 14.491]]}, "run_times": ["melt and quench of 2 cells with the learned potential PET-MAD, 64 runs (160 atoms): 2,044 to 4,398 s each on 4 vCPUs (AMD EPYC, Intel Xeon).", "r²SCAN relaxation, 128 runs (160 atoms): 132 to 1,260 s each on 16 vCPUs (AMD EPYC, Intel Xeon).", "HSE06 single point, 4 runs (160 atoms): 402 to 963 s each on 16 vCPUs (AMD EPYC, Intel Xeon)."]}